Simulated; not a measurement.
{"step": "Al(Me-amd)(CH3)2* → Al(Me-amd)(CH3)* + CH3*", "abbreviations": {"Me-amd": "N,N'-dimethylacetamidinate, C4H9N2"}, "face": "Cu(111)", "about": "Part of a network of reactions for the thermal atomic layer deposition of Cu on itself. The slab was cut from the crystal at rev-vdW-DF2's lattice (a = 3.608 Å), and is 6.2 Å thick, with its lowest 50% of atoms held. In rev-vdW-DF2's tests of this slab with Cl, CO and an adatom, a finer k-mesh than the energies' moved an energy of adsorption by up to 0.02 eV (1.4%), a wider cell (where the site was the same) by 0.03 eV (2.2%), and more held layers by 0.04 eV (3.0%), where the percentages are of those energies' mean size.", "method": "Plane-wave PAW DFT in our DFT code. rev-vdW-DF2 made the structures and vibrations, from starts that learned potentials proposed, and r²SCAN+rVV10, optB88-vdW and RPBE are single points on those structures. optB88-vdW is close kin to rev-vdW-DF2, so their agreement shows little, and RPBE has no dispersion, so it binds large fragments too weakly. A star marks what is adsorbed. Each fragment is alone in its cell on a clean face, where a film that grows is crowded and rough. Energies are electronic, with no zero-point energy unless they say so. The slab is Cu64, with its lowest 32 atoms held, in a cell of 0.90 nm² by 25 Å, with a dipole correction. Its k-mesh is 2×2 shifted for structures and 4×4 shifted for energies, which are extrapolated from a Gaussian smearing of 0.2 eV. Each energy had a search for lower electronic states. rev-vdW-DF2's also tested for a magnet, and the other methods have spin only where it found one. Wavenumbers are with the slab held still, so by the reduced mass the stretch of a bond to one of its atoms is too low, by up to about half where that atom is much the lighter. Reactants and products are each at their lowest found, and apart, from runs that aren't among those timed here. Free molecules and solids were relaxed in rev-vdW-DF2 too, in cells and meshes of their own, and each method has one cutoff for them and the slab. Atoms count as bonded within 1.22 times the sum of their covalent radii plus 0.1 Å, and hollows of different stacking aren't told apart.", "search": "The learned potential PET-MAD began 18 scans and 40 guesses with the bonds half made, and refined the lowest, which it also tried at 24 other places. Another learned potential climbed from 32 copies of the lowest tops. DFT tried 3 of the lowest paths, and a lower one may exist. Moves between sites and conformers are taken to be faster than the step. One calculator jumped between all these structures, which is the likely cause of any warning on its trajectory's energy.", "known_errors": ["Against 15 barriers of small molecules on Ru, Rh, Ir and NiAl, derived from measurements (three are those of functionals that match molecular beams, one of them RPBE), the mean absolute error was 0.41 eV (46% of the mean size) in rev-vdW-DF2, 0.50 (55%) in r²SCAN+rVV10, 0.35 (39%) in optB88-vdW and 0.16 (18%) in RPBE. On average rev-vdW-DF2 put the 7 from the gas 0.56 eV (77%) too low, the 5 splittings on the surface 0.29 eV (31%) too low and the 3 recombinations 0.28 eV (22%) too high. In rev-vdW-DF2, 29 differences between them of over 0.2 eV (0.87 on average) were 58% off, and 86% had the right sign. So rev-vdW-DF2 missed our pass mark (0.2 eV and 25%, with differences under 50% off and 85% right in sign). RPBE met it. Trends between faces are barely tested. No measured case had a halogen, a precursor or a large ligand, or was on Mo or a silicide.", "In all 26 whole reactions that were checked against tabulated enthalpies (of metal halides, carbonyls and RuO₄), all four methods put the way from the gaseous precursor to the film too far uphill, by a mean 1.6 to 1.9 eV a molecule (47% to 57% of the mean size). Their spread doesn't show this error, and how it's shared among the steps is unknown.", "A random 162 steps were searched again on PET-MAD alone, about three times as hard and from another seed. In rev-vdW-DF2 its top was over 0.1 eV lower (about 14% of a typical barrier) in 24, and that much higher in 11. Only 10 of the lower ones were converged saddles that lead to the products, and those were at most 0.5 eV lower.", "As a test of the program alone, VASP made r²SCAN+rVV10 single points on the same structures for 1099 steps of smaller fragments without spin. Its barriers differed from our DFT code's by a mean 0.004 eV (0.6% of their mean size), and by at most 0.03."], "outcome": "The top is a saddle that was converged on DFT's forces, with a negative curvature along its mode. DFT relaxations from its two sides gave the structures before and after it. Those could stop at 0.05 eV/Å, so either may be a shelf and no true minimum.", "top_above_the_reactants_eV": {"rev-vdW-DF2": 0.38, "r²SCAN+rVV10": 0.39, "optB88-vdW": 0.4, "RPBE": 0.36, "range": "0.04 eV, 10% of their mean size (0.02 eV without RPBE)"}, "top_above_the_free_molecule_eV": {"rev-vdW-DF2": -0.57, "r²SCAN+rVV10": -1.0, "optB88-vdW": -0.67, "RPBE": 1.37, "range": "2.37 eV, 263% of their mean size (0.43 eV without RPBE)", "signs": "differ, but only by RPBE's"}, "reaction_energy_eV": {"rev-vdW-DF2": -0.08, "r²SCAN+rVV10": -0.1, "optB88-vdW": -0.01, "RPBE": -0.4, "range": "0.39 eV, 264% of their mean size (0.09 eV without RPBE)", "signs": "too near zero to tell"}, "rates": {"about": "By transition-state theory, at kT/h over the highest in free energy of the top and the two sides, with no tunnelling, diffusion or count of equivalent paths. Where two fragments meet, a constant is per site, and is to be multiplied by both coverages. The adsorbate's atoms vibrate harmonically on a rigid slab, with imaginary modes and those under 50 cm⁻¹ raised to that, which understates the entropy of what is loosely bound.", "°C": [200, 300, 400], "forward": {"rev-vdW-DF2_zero_point_change_to_the_top_eV": -0.04, "rev-vdW-DF2_prefactor_over_the_top_at_300_°C_per_s": "1.4e+13", "log10_rate_constant_per_s": {"rev-vdW-DF2": [9.5, 10.2, 10.7], "r²SCAN+rVV10": [9.3, 10.1, 10.6], "optB88-vdW": [9.3, 10.0, 10.5], "RPBE": [9.7, 10.4, 10.8], "range": [0.4, 0.4, 0.3], "range_without_RPBE": [0.2, 0.2, 0.2]}}, "backward": {"rev-vdW-DF2_zero_point_change_to_the_top_eV": 0.02, "rev-vdW-DF2_prefactor_over_the_top_at_300_°C_per_s": "2.8e+11", "log10_rate_constant_per_s": {"rev-vdW-DF2": [6.4, 7.2, 7.9], "r²SCAN+rVV10": [6.0, 6.9, 7.6], "optB88-vdW": [6.8, 7.6, 8.2], "RPBE": [3.2, 4.6, 5.6], "range": [3.6, 3.0, 2.6], "range_without_RPBE": [0.8, 0.7, 0.6]}}, "from_the_gas": {"about": "Of an ideal gas that is trapped at every collision, and then either leaves or takes this step, on 15 sites a nm².", "collisions_per_site_and_s_at_10_Pa": [6800.0, 6200.0, 5700.0], "log10_chance_per_collision": {"rev-vdW-DF2": [-1.2, -2.2, -2.8], "r²SCAN+rVV10": [0.0, 0.0, -0.1], "optB88-vdW": [-0.4, -1.3, -2.1], "RPBE": [-21.9, -19.3, -17.3], "range": [21.9, 19.3, 17.2], "range_without_RPBE": [1.2, 2.2, 2.7]}}}, "in_rev-vdW-DF2": {"apart": {"Al(Me-amd)(CH3)2*": "Al to 3 Cu; N to 1 Cu (×2)", "Al(Me-amd)(CH3)*": "Al to 3 Cu", "CH3*": "C to 3 Cu"}, "along_the_path": {"before": {"eV_against_the_top_on_the_structures_mesh": -0.39, "parting_Al1–C2_Å": 2.0, "bonded": "Al to 3 Cu; N to 1 Cu (×2)"}, "top": {"eV_against_the_top_on_the_structures_mesh": 0.0, "parting_Al1–C2_Å": 2.26, "bonded": "Al to 3 Cu; C to 1 Cu; N to 1 Cu"}, "after": {"eV_against_the_top_on_the_structures_mesh": -0.42, "parting_Al1–C2_Å": 4.35, "bonded": "Al to 3 Cu; C to 3 Cu"}}, "at_the_top": {"bonds_to_the_slab_Å": {"Al1–Cu(s)": [2.5, 2.57, 2.76], "C2–Cu(s)": [2.14], "N20–Cu(s)": [2.15]}, "own_bonds_Å": {"Al1–C2": 2.26, "Al1–C6": 1.98, "Al1–N14": 1.94, "C10–N14": 1.45, "N14–C15": 1.34, "C15–C16": 1.5, "Al1–N20": 2.37, "C15–N20": 1.34, "N20–C21": 1.46}, "bader_charge_e": 0.19, "bader_charges_e": {"Al1": 2.19, "C2": -0.52, "C6": -0.67, "C10": 0.34, "N14": -1.36, "C15": 0.98, "C16": 0.01, "N20": -1.18, "C21": 0.32}, "work_function_eV": {"clean": 5.02, "with_it": 3.78}, "d_band_centre_of_the_bonded_atoms_when_clean_eV": -2.44, "largest_move_of_a_slab_atom_Å": 0.3, "wavenumbers_cm-1": "90i 48 55 71 72 81 99 114 119 137 152 159 175 181 208 223 244 260 285 302 325 354 392 521 550 566 593 619 632 648 691 794 937 998 1025 1079 1087 1107 1130 1160 1167 1171 1339 1355 1364 1387 1391 1398 1404 1408 1412 1426 1429 1434 1440 1456 1481 2857 2877 2890 2907 2933 2937 2939 2942 2968 2984 2994 3006 3009 3011 3046", "structure_Å": "Al1 0.00 0.00 2.16; C2 -1.66 1.51 2.39; H3 -2.60 1.01 2.63; H4 -1.86 2.59 2.26; H5 -1.05 1.48 3.32; C6 -0.70 -1.31 3.47; H7 -0.37 -2.33 3.22; H8 -1.80 -1.31 3.50; H9 -0.33 -1.07 4.48; C10 1.59 2.52 3.17; H11 1.69 2.60 4.26; H12 2.47 3.01 2.70; H13 0.70 3.09 2.85; N14 1.46 1.14 2.74; C15 2.44 0.25 2.90; C16 3.68 0.55 3.68; H17 3.46 0.59 4.76; H18 4.08 1.54 3.40; H19 4.46 -0.20 3.51; N20 2.17 -0.94 2.32; C21 2.74 -2.13 2.95; H22 2.57 -2.14 4.04; H23 3.82 -2.25 2.75; H24 2.23 -3.02 2.52; Cu(s) -0.13 -1.07 -0.09; Cu(s) -1.35 1.15 0.30; Cu(s) 1.17 1.20 -0.02; Cu(s) 2.42 -1.03 0.19"}}, "notes": ["In RPBE the reactant lies above the free molecule at this structure, so that method's rates here mean little.", "No barrier was sought between the gas and its adsorbed state."], "run_times": ["a search for a fragment's poses with the learned potential PET-MAD (88 atoms): 1,082 s on 16 vCPUs (Intel Xeon).", "a search for a step's saddles with the learned potential PET-MAD (88 atoms): 2,346 s on 16 vCPUs (Intel Xeon).", "rev-vdW-DF2 search for a saddle and its ends in our DFT code, with the learned potential PET-MAD choosing the steps, 2 runs (88 atoms): 1,534 to 1,660 s each on 16 vCPUs (Intel Xeon).", "rev-vdW-DF2 relaxation of a slab in our DFT code (64 atoms): 33 s on 16 vCPUs (AMD EPYC).", "rev-vdW-DF2 single point on a slab in our DFT code, with a search for lower electronic states, 3 runs (64 to 88 atoms): 22 to 1,460 s each on 16 vCPUs (AMD EPYC, Intel Xeon).", "r²SCAN+rVV10 single point on a slab in our DFT code, with a search for lower electronic states, 2 runs (64 to 88 atoms): 210 to 393 s each on 16 vCPUs (AMD EPYC, Intel Xeon).", "optB88-vdW single point on a slab in our DFT code, with a search for lower electronic states, 2 runs (64 to 88 atoms): 73 to 116 s each on 16 vCPUs (AMD EPYC, Intel Xeon).", "RPBE single point on a slab in our DFT code, with a search for lower electronic states, 2 runs (64 to 88 atoms): 50 to 52 s each on 16 vCPUs (AMD EPYC).", "searches for saddles and their ends with a learned potential, and not DFT (88 atoms): 36 s on one shared H100.", "rev-vdW-DF2 force constants of an adsorbate by finite differences in our DFT code, 4 runs (88 atoms): 538 to 1,139 s each on 16 vCPUs (AMD EPYC, Intel Xeon)."]}